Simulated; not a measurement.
{"formula": "Ca2Pt4Al3Ge", "space_group": "P-4m2", "property": "plasma frequency and Fermi velocity", "method": {"name": "r²SCAN", "program": "The DFT code and BoltzTraP2 26.3.1", "known_error": "In our tests on 28 metals, its plasma frequencies missed the measured ones by 13% in the median and were mostly too high, most of all in the magnets Fe and FeSn, at 1.7 and 2.6 times the measured."}, "notes": ["BoltzTraP2 interpolated the bands from 680 irreducible k-points. The sums over the Fermi surface are at 300 K, without spin–orbit coupling. The plasma frequency is Drude's, unscreened. All electrons are taken to have one mean free path λ, which isn't calculated. Correlations that make electrons heavier are left out."], "values": {"plasma_frequency_eV": 4.4, "rms_fermi_velocity_1e5_m_per_s": 5.28, "resistivity_times_mean_free_path_1e-16_ohm_m2": 14.2, "lowest_plasma_frequency_eV": 3.02, "highest_plasma_frequency_eV": 4.95, "resistivity_times_mean_free_path_along_best_axis_1e-16_ohm_m2": 11.0, "resistivity_times_mean_free_path_along_worst_axis_1e-16_ohm_m2": 33.5}, "structure": {"cell": {"a": 4.299, "c": 10.094}, "sites": [["Ca", "2g", 0, 0.5, 0.2496], ["Pt", "1a", 0, 0, 0], ["Pt", "1b", 0.5, 0.5, 0], ["Pt", "2g", 0, 0.5, 0.631], ["Al", "1c", 0.5, 0.5, 0.5], ["Al", "2g", 0, 0.5, 0.8738], ["Ge", "1d", 0, 0, 0.5]], "relaxed_in": "r²SCAN", "starting_structure": "a calculated one from the Alexandria database"}, "ground_state": {"method": "r²SCAN", "program": "dft", "energy_above_hull_meV_per_atom": 43, "magnetic_order": "none"}, "notes_on_the_results": {"notes": ["The plasma frequency is 4.95 eV in the ab plane and 3.02 along c, with a root mean square of 4.40. On their own k-mesh, these sums have 0.49 states per eV and atom at the Fermi level.", "The resistivity times λ is 11.0 × 10⁻¹⁶ Ω m² in the ab plane and 33.5 along c, with a harmonic mean of 14.2."]}, "run_times": {"this_property": ["r²SCAN single point with band energies (10 atoms, 256 k-points, bands at 50 k-points): 24 s on 4 vCPUs (AMD EPYC).", "r²SCAN single point with band energies, 6 runs (10 atoms, 256 k-points): from 12 s (bands at 126 k-points) to 31 s (bands at 320 k-points) on 16 vCPUs (AMD EPYC), summing to 2.3 min.", "BoltzTraP2, band interpolation and Boltzmann transport, 4 runs (10 atoms): from 6 s (8 bands, 50 irreducible k-points) to 9 s (10 bands, 680 irreducible k-points) on 4 vCPUs (Intel Xeon), summing to 31 s.", "Together these used 40 vCPU-minutes."]}}